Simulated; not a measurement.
{"formula": "Y2ZnTiO6", "space_group": "P2_1/c", "property": "Seebeck coefficient against doping and temperature", "of": {"carriers": "electrons"}, "method": {"name": "Boltzmann equation at a constant relaxation time, on HSE06's bands with spin–orbit coupling, as our own script fitted them to its levels and r²SCAN's", "program": "The DFT code and BoltzTraP2 26.3.1", "known_error": "In our only tests with gaps over 1 eV in r²SCAN, on three oxides and TiCoSb, whose gaps reach 2.2 eV, it fell short of all 14 measured coefficients, typically by a third."}, "notes": ["BoltzTraP2 interpolated the bands from 347 k-points that symmetry leaves distinct, and misses further points near the edges by about 3 meV.", "Each mass is that of one parabolic band with as many electrons and the same conductivity or Seebeck coefficient.", "The values without an axis are for grains of all orientations side by side. In so low a symmetry the axes are the conductivity's principal ones, which are found anew at each doping and temperature.", "While one sign of carrier conducts, the coefficient depends on how the relaxation time changes with energy, and not on its length. The second set of values has scattering in proportion to the density of states, which in doped crystals missed measurements by more, nearly always falling short, and sometimes had the wrong sign.", "Doping only moves the Fermi level in the static crystal's bands, which is crude at 10²¹ per cm³. Phonon drag and polarons are left out, and whether the crystal can be so doped or so heated isn't calculated.", "The remaining notes are on the crystal's structure and ground state.", "In a wide-gap oxide of Ti, V, Nb, Ta, Mo or W, the gap in r²SCAN is typically 0 to 15% below the measured edge of absorption, by our tests."], "caution": "Some of these results are doubtful; see the notes after them.", "values": {"net_doping_per_cm3": [1e+18, 1e+19, 1e+20, 1e+21], "seebeck_coefficient_microvolt_per_K": {"300 K": [-563, -366, -182, -66], "600 K": [-684, -487, -294, -133], "900 K": [-765, -566, -370, -188]}, "seebeck_coefficient_with_scattering_by_density_of_states_microvolt_per_K": {"300 K": [-496, -300, -118, 18], "600 K": [-602, -404, -209, -36], "900 K": [-678, -479, -282, -94]}, "seebeck_coefficient_by_axis_microvolt_per_K": {"best conducting": {"300 K": [-564, -367, -183, -65], "600 K": [-682, -484, -290, -127], "900 K": [-758, -560, -364, -180]}, "second": {"300 K": [-568, -371, -188, -71], "600 K": [-690, -492, -299, -136], "900 K": [-769, -571, -374, -192]}, "third": {"300 K": [-555, -358, -173, -62], "600 K": [-685, -487, -296, -148], "900 K": [-777, -579, -383, -206]}}, "conductivity_over_relaxation_time_1e18_per_ohm_m_s": {"300 K": [0.016, 0.16, 1.5, 8.9], "600 K": [0.0093, 0.093, 0.88, 6.1], "900 K": [0.0051, 0.051, 0.5, 4.0]}, "conductivity_over_relaxation_time_by_axis_1e18_per_ohm_m_s": {"best conducting": {"300 K": [0.027, 0.27, 2.5, 15], "600 K": [0.016, 0.16, 1.5, 10], "900 K": [0.0085, 0.085, 0.82, 6.6]}, "second": {"300 K": [0.013, 0.13, 1.2, 7.8], "600 K": [0.0078, 0.077, 0.74, 5.3], "900 K": [0.0044, 0.044, 0.43, 3.5]}, "third": {"300 K": [0.0079, 0.079, 0.72, 3.6], "600 K": [0.0044, 0.044, 0.41, 2.8], "900 K": [0.0025, 0.025, 0.24, 2.0]}}, "fermi_level_above_the_conduction_band_bottom_eV": {"300 K": [-0.11, -0.04, 0.03, 0.14], "600 K": [-0.29, -0.17, -0.05, 0.1], "900 K": [-0.52, -0.34, -0.16, 0.03]}, "conductivity_mass_in_electron_masses": {"300 K": [1.8, 1.8, 1.9, 3.2], "600 K": [3.0, 3.0, 3.2, 4.6], "900 K": [5.5, 5.5, 5.7, 7.0]}, "seebeck_mass_in_electron_masses": {"300 K": [1.7, 1.7, 1.8, 2.3], "600 K": [2.2, 2.2, 2.2, 2.6], "900 K": [2.7, 2.7, 2.7, 2.9]}, "highest_power_factor_over_relaxation_time_1e10_W_per_m_K2_s": {"300 K": 5.1, "600 K": 11, "900 K": 14}, "doping_at_that_power_factor_per_cm3": {"300 K": 2e+20, "600 K": 6e+20, "900 K": 1e+21}, "seebeck_coefficient_at_that_power_factor_microvolt_per_K": {"300 K": -139, "600 K": -165, "900 K": -188}, "gap_of_these_bands_eV": 4.81}, "structure": {"cell": {"a": 5.293, "b": 5.632, "c": 9.241, "beta": 124.3}, "sites": [["Y", "4e", 0.2281, 0.0705, 0.7477], ["Zn", "2a", 0, 0, 0], ["Ti", "2d", 0.5, 0, 0.5], ["O", "4e", 0.1444, 0.1843, 0.4441], ["O", "4e", 0.256, 0.7053, 0.4364], ["O", "4e", 0.3753, 0.0446, 0.258]], "relaxed_in": "r²SCAN", "starting_structure": "a calculated one from the Open Quantum Materials Database"}, "ground_state": {"method": "r²SCAN", "program": "dft", "energy_above_hull_meV_per_atom": 24, "magnetic_order": "none"}, "notes_on_the_results": {"notes": ["The bands are r²SCAN's, corrected by a fit to HSE06's own levels at 41 k-points. Near the edges the fit misses a point that is left out of it by about 6 meV, on average.", "The bands have a gap of 4.81 eV, against a gap of 3.48 eV in r²SCAN with spin–orbit coupling.", "Within 0.3 eV of their bottom, the conduction bands have minima at the zone-boundary point k = (0.5, 0, 0) (one valley), at the zone-boundary point k = (0.5, 0.5, −0.5) (one valley, 0.24 eV higher) and at the zone-boundary point k = (0, 0.5, 0.5) (one valley, 0.29 eV higher). Here k is in the reciprocal axes of the conventional cell. Near the valence band's top the fit misses one of HSE06's own levels by 32 meV. Valleys with a barrier of under 15 meV between them count as one.", "The highest power factor is sought among the dopings of 10¹⁷ to 10²¹ per cm³ that give the coefficient the carriers' own sign, and leave the Fermi level within 0.5 eV of the gap. At 900 K it is still rising at one of those limits."]}, "run_times": {"this_property": ["r²SCAN+SOC single point with band energies, 9 runs (20 atoms, 48 k-points): from 8 s (bands at 11 k-points) to 68 s (bands at 63 k-points) on 16 vCPUs, summing to 4.6 min.", "Gaussian-process model of a hybrid's correction to the bands, 3 runs: 3 to 4 s each on 4 vCPUs (AMD EPYC), summing to 10 s.", "HSE06+SOC single point with band energies, 3 runs (20 atoms, 24 k-points, light settings): from 56 s (bands at 9 k-points) to 2.0 min (bands at 12 k-points) on 32 vCPUs, summing to 4.8 min.", "BoltzTraP2, band interpolation and Boltzmann transport (20 atoms, 19 bands, 347 irreducible k-points): 6 s on 4 vCPUs (AMD EPYC).", "BoltzTraP2, band interpolation and search for valleys (20 atoms, 19 bands, 347 irreducible k-points): 3 s on 4 vCPUs (AMD EPYC).", "Together these used 3.8 vCPU-hours."]}}